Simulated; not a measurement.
{"formula": "NdCrO3", "space_group": "Pnma", "property": "band gap and magnetic moments under pressure", "method": {"name": "r²SCAN+U (U = 1 eV on Cr), from cells of slightly less and more volume with the shape and atoms relaxed, at 0 K", "program": "our DFT code", "known_error": "In our tests of r²SCAN on nine mostly stiff crystals without moments, the gap's dE/d ln V was on average 1.0 eV from the measured one and its dE/dP 7 meV per GPa, though a soft crystal's error per GPa can be many times that, and those tests say nothing of a magnet's slopes; none of those tests used our PAW files with 4f in the core."}, "notes": ["With 4f held in the core, the band edges are those of the other electrons, and the real crystal may have a 4f level between them.", "The remaining notes are on the crystal's structure and ground state.", "Nd is calculated as trivalent, with its 4f electrons held in the core, so their moment and levels are left out. Its PAW file is pslibrary's, regenerated with an added f projector that was set by agreement with VASP.", "In our tests on oxides, the gap in r²SCAN with a U missed measured ones by 0.5 eV on average, and was about as often too wide as too narrow.", "r²SCAN+U can choose the wrong magnetic order, or give one to a crystal that really has none."], "caution": "Some of these results are doubtful; see the notes after them.", "structure": {"cell": {"a": 5.517, "b": 7.714, "c": 5.428}, "sites": [["Nd", "4c", 0.0456, 0.25, 0.4895], ["Cr", "4a", 0, 0, 0], ["O", "4c", 0.4816, 0.25, 0.5805], ["O", "8d", 0.2113, 0.543, 0.7105]], "relaxed_in": "r²SCAN+U (U = 1 eV on Cr)", "starting_structure": "a measured one from the Crystallography Open Database"}, "values": {"gap_slope_with_pressure_meV_per_GPa": 6.2, "gap_slope_with_log_volume_eV": -1.19, "least_direct_gap_slope_with_log_volume_eV": null, "log_moment_slope_with_log_volume": 0.25, "hydrostatic_bulk_modulus_GPa": 192}, "ground_state": {"method": "r²SCAN+U", "program": "our DFT code", "energy_above_hull_meV_per_atom": 0, "band_gap_eV": 2.95, "magnetic_order_without_4f_moments": "antiferromagnetic"}, "notes_on_the_results": {"notes": ["With 2% less and more volume (steps of 0.02 in ln V), and the shape and atoms relaxed, in the same magnetic order, the pressure changes by +3.99 and −3.68 GPa, which is a bulk modulus of 192 GPa. Each 1% of volume changes a by 0.44%, b by 0.32% and c by 0.24%.", "The r²SCAN+U gap changes by +22 meV when squeezed and by −25 meV when stretched, so dE/d ln V is −1.19 eV and dE/dP is 6.2 meV per GPa.", "The least direct gap changes by +17 meV when squeezed and by −27 meV when stretched. Those make no single slope. The squeezed side alone gives a dE/d ln V of −0.85 eV and the stretched side −1.36, and neither counts as a result.", "The integral of the spin density's size, which is 0.60 μB per atom, changes by −0.49% when squeezed and by +0.50% when stretched, so d ln m/d ln V is 0.25."]}, "run_times": {"this_property": ["Our DFT code, r²SCAN+U relaxation in a fixed cell, 6 runs (20 atoms, 180 k-points, spin-polarised): from 20 s (1 step) to 72 s (2 steps) on 16 vCPUs, summing to 5.3 min.", "Our DFT code, r²SCAN+U single point with band energies, 3 runs (20 atoms, 180 k-points, spin-polarised): from 32 s (bands at 75 k-points) to 36 s (bands at 47 k-points) on 16 vCPUs (AMD EPYC), summing to 1.7 min.", "Together these used 1.9 vCPU-hours."]}}